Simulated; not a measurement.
{"material": "amorphous BTaO₄ on monolayer WS₂", "family": "amorphous insulators on monolayer channels", "design": {"channel": "WS2", "host": "Ta", "guest": "B", "share": 0.5, "nitrogen": 0}, "what": "one periodic stack of amorphous BTaO₄ and monolayer WS₂, with two interfaces", "formula": "Ta20W12B20H8O84S24", "method": "A stack is periodic, with one perfect trigonal prismatic sheet of 12 formula units between the two faces of a film of the insulator. The film was melted and quenched alone by the learned potential PET-MAD, with every mass set to 25 u, and four hydrogens on each face, which extra anions balance (two H₂O in an oxide). Restraints kept it within 21 Å, the anions apart, and each hydrogen on an anion near its face. That potential, with D3's dispersion, laid the sheet on the film and set the stack's height. Then r²SCAN+rVV10 relaxed its atoms for up to about eight steps at Γ, and r²SCAN at one other k-point lined up the sheet and the film's middle by the potentials at their atoms. The insulator's edges are medians over 6 cells of the glass alone, which PET-MAD quenched and r²SCAN relaxed. They are from PBE0 with 1/ε∞ of exact exchange, in one snapshot of PET-MAD's zero-point and 300 K vibrations. The sheet is cut from the 2H crystal, as r²SCAN+rVV10 relaxes that. Its edges are the free sheet's in HSE06, each moved as spin–orbit coupling moves r²SCAN's. The code is our DFT code, but for the crystal, the spin–orbit shifts and the glass's ε∞, which are VASP's.", "check_against_measurements": {"summary": "This method failed its check, against 20 barriers for holes by photoemission on MoS₂ and WS₂ of one or more layers. A change of insulator was 1.31 eV off (root mean square), where 0.5 was allowed and predicting no change gives 1.28. The values were 1.0 eV off, and the worst, one each of TiO₂ and ZnO, 2.5 eV. Three changes of channel on silica were 0.95 eV off, against 0.57. Six conduction edges by internal photoemission were from 0.4 eV too low to 1.4 eV too high. These figures are from before hydrogen was tethered to the anions in the melt. The channel's gap, which the barrier for electrons subtracts, is unchecked, as are the density, the permittivity and the bonds.", "properties": {}}, "caveats": ["The barriers rest on the dipoles of the film's faces, which the potential and the assumed amount of hydrogen set, and the standard errors leave that out. The potential feels no long-range field, and nothing keeps a film unpolarised. So a stack's barriers are for the film's middle, between faces whose own can differ by 2 eV. An insulator that is grown on a sheet may meet it quite differently, and its screening of the sheet's gap isn't included.", "A stack has a gap if r²SCAN gives it over 0.3 eV at its one k-point. The others are averaged in, and the mean is unsound if they are the majority.", "By our own rule, a cell is partly crystallised if its cations' strongest Bragg peak is over half a perfect crystal's. Glassy ones have 0.15 to 0.4 of it, and some lie between.", "The hybrid's gaps of these glasses can miss those of real films by about 2 eV either way. Silica's is 9.9 eV against a measured 8.9 (Afanas'ev and Stesmans, 2000).", "The quick quench leaves defects in some films, such as molecules of water, or silicon with under four anions."], "this_stack": {"electron_barrier_ev": 1.151, "hole_barrier_ev": 3.278, "r2scan_gap_at_one_k_point_ev": 2.309}, "mean_of_all_stacks": {"electron_barrier_ev": 1.041, "hole_barrier_ev": 3.39, "percent_with_a_gap": 100.0}, "partly_crystallised": false, "strongest_bragg_peak_of_the_cations": 0.166, "closest_pair_across_without_hydrogen": {"atoms": "S–O", "angstrom": 3.06}, "hydrogens_on_no_anion": 0, "oxygens_with_two_or_more_hydrogens": 0, "quench_ps": 14.1, "structure_from_learned_potential": {"lattice_angstrom": [[10.97, 0.0, 0.0], [-5.485, 9.5, 0.0], [0.0, 0.0, 26.775]], "sites_fractional": [["W", 0.1662, 0.6625, 0.0447], ["S", 0.8327, 0.3293, 0.9861], ["S", 0.8316, 0.3296, 0.103], ["W", 0.3326, 0.996, 0.0447], ["S", 0.9997, 0.6627, 0.9862], ["S", 0.9991, 0.6624, 0.1027], ["W", 0.1662, 0.1627, 0.0453], ["S", 0.8327, 0.829, 0.9863], ["S", 0.8326, 0.8287, 0.1027], ["W", 0.3324, 0.4959, 0.0453], ["S", 0.9988, 0.163, 0.9874], ["S", 0.9988, 0.1625, 0.1033], ["W", 0.4995, 0.8295, 0.0443], ["S", 0.1663, 0.4954, 0.9866], ["S", 0.1661, 0.4967, 0.1035], ["W", 0.499, 0.3291, 0.0453], ["S", 0.1662, 0.9966, 0.9866], ["S", 0.1658, 0.9955, 0.1031], ["W", 0.6659, 0.6623, 0.0445], ["S", 0.333, 0.33, 0.9873], ["S", 0.3321, 0.3293, 0.1037], ["W", 0.8317, 0.9951, 0.0449], ["S", 0.4985, 0.6614, 0.9864], ["S", 0.5001, 0.6642, 0.1025], ["W", 0.666, 0.1624, 0.0444], ["S", 0.3327, 0.8296, 0.9861], ["S", 0.3331, 0.83, 0.1027], ["W", 0.8324, 0.4957, 0.0444], ["S", 0.499, 0.163, 0.9864], ["S", 0.4995, 0.1621, 0.1031], ["W", 0.9995, 0.8291, 0.0446], ["S", 0.6645, 0.4948, 0.9866], ["S", 0.6667, 0.4968, 0.103], ["W", 0.9992, 0.3301, 0.0451], ["S", 0.6662, 0.9959, 0.9861], ["S", 0.6652, 0.9959, 0.1029], ["B", 0.7266, 0.7499, 0.7763], ["O", 0.136, 0.4593, 0.5864], ["O", 0.6309, 0.3022, 0.8562], ["O", 0.0821, 0.9033, 0.7341], ["O", 0.8273, 0.5609, 0.8836], ["B", 0.7041, 0.1336, 0.4059], ["O", 0.1751, 0.1812, 0.893], ["O", 0.2198, 0.8585, 0.4228], ["O", 0.1332, 0.0368, 0.5678], ["O", 0.0052, 0.2838, 0.853], ["Ta", 0.5419, 0.6424, 0.6868], ["B", 0.5685, 0.4338, 0.325], ["O", 0.0207, 0.6218, 0.5363], ["B", 0.4891, 0.6068, 0.5695], ["O", 0.5185, 0.4926, 0.8464], ["B", 0.7103, 0.1354, 0.7018], ["O", 0.6403, 0.372, 0.6402], ["O", 0.5076, 0.3594, 0.2888], ["B", 0.4636, 0.6627, 0.2159], ["Ta", 0.3335, 0.7802, 0.2802], ["O", 0.198, 0.1617, 0.7128], ["O", 0.5287, 0.7377, 0.8697], ["Ta", 0.682, 0.8936, 0.5133], ["O", 0.596, 0.8342, 0.6795], ["O", 0.342, 0.0571, 0.2194], ["B", 0.7115, 0.3136, 0.4546], ["O", 0.7185, 0.6415, 0.6888], ["O", 0.7478, 0.0472, 0.3871], ["O", 0.3558, 0.5067, 0.5565], ["O", 0.9619, 0.6813, 0.4541], ["O", 0.4637, 0.4147, 0.7016], ["Ta", 0.2575, 0.361, 0.7009], ["O", 0.8034, 0.9578, 0.5728], ["O", 0.2791, 0.4006, 0.7764], ["O", 0.8442, 0.8341, 0.2258], ["O", 0.3134, 0.7452, 0.5094], ["O", 0.3489, 0.7129, 0.7983], ["O", 0.3744, 0.7185, 0.2206], ["B", 0.2254, 0.984, 0.4198], ["Ta", 0.1438, 0.7166, 0.4734], ["O", 0.4369, 0.1581, 0.7211], ["O", 0.9375, 0.625, 0.718], ["Ta", 0.4132, 0.5938, 0.8242], ["O", 0.9636, 0.771, 0.6284], ["O", 0.9634, 0.7004, 0.2218], ["Ta", 0.0722, 0.581, 0.6041], ["B", 0.7101, 0.7227, 0.225], ["Ta", 0.2621, 0.0485, 0.7558], ["O", 0.0533, 0.28, 0.7025], ["O", 0.5881, 0.7427, 0.3443], ["B", 0.2155, 0.9568, 0.2367], ["Ta", 0.3832, 0.8895, 0.558], ["Ta", 0.9644, 0.0898, 0.7226], ["O", 0.2684, 0.4631, 0.864], ["O", 0.848, 0.9891, 0.4743], ["O", 0.2312, 0.7679, 0.6004], ["O", 0.5549, 0.0723, 0.4011], ["O", 0.8757, 0.4591, 0.6154], ["B", 0.0681, 0.2402, 0.3776], ["O", 0.8186, 0.8156, 0.3942], ["Ta", 0.9488, 0.0109, 0.4129], ["Ta", 0.5932, 0.3347, 0.7079], ["O", 0.3516, 0.105, 0.4121], ["B", 0.0634, 0.626, 0.7179], ["O", 0.2073, 0.9025, 0.5167], ["Ta", 0.9125, 0.7754, 0.697], ["Ta", 0.8267, 0.6005, 0.5073], ["O", 0.7938, 0.0891, 0.723], ["O", 0.2532, 0.358, 0.6283], ["O", 0.4104, 0.522, 0.2105], ["O", 0.8244, 0.8588, 0.7468], ["Ta", 0.6344, 0.6579, 0.4075], ["O", 0.6759, 0.4409, 0.7665], ["O", 0.4966, 0.9162, 0.3091], ["O", 0.1449, 0.5631, 0.4373], ["B", 0.25, 0.4376, 0.5907], ["O", 0.941, 0.9689, 0.6625], ["O", 0.7798, 0.4135, 0.4879], ["Ta", 0.9474, 0.9139, 0.5894], ["B", 0.5756, 0.9237, 0.6499], ["O", 0.5037, 0.8764, 0.6064], ["O", 0.5343, 0.6144, 0.6173], ["O", 0.6035, 0.7533, 0.2201], ["O", 0.3723, 0.7633, 0.3932], ["O", 0.1046, 0.594, 0.6748], ["B", 0.9639, 0.8241, 0.2251], ["B", 0.2687, 0.7635, 0.7776], ["O", 0.0128, 0.1162, 0.3501], ["O", 0.5708, 0.2655, 0.4449], ["O", 0.347, 0.5662, 0.698], ["O", 0.5735, 0.7058, 0.5356], ["O", 0.6337, 0.5132, 0.363], ["O", 0.0187, 0.1213, 0.7894], ["O", 0.1469, 0.3729, 0.3588], ["O", 0.1407, 0.6632, 0.7601], ["B", 0.2335, 0.0038, 0.5516], ["Ta", 0.6839, 0.4983, 0.8333], ["Ta", 0.1642, 0.2681, 0.8329], ["O", 0.773, 0.6947, 0.8119], ["B", 0.6232, 0.1825, 0.8635], ["B", 0.4881, 0.1453, 0.4194], ["O", 0.689, 0.5897, 0.2285], ["O", 0.7147, 0.2539, 0.7173], ["O", 0.0389, 0.2154, 0.4274], ["O", 0.7811, 0.2562, 0.4293], ["Ta", 0.558, 0.8729, 0.3747], ["O", 0.6022, 0.8057, 0.4405], ["O", 0.3643, 0.0545, 0.5728], ["O", 0.8841, 0.788, 0.5363], ["O", 0.6204, 0.0593, 0.6636], ["O", 0.3081, 0.904, 0.7764], ["O", 0.247, 0.6194, 0.3179], ["O", 0.091, 0.9484, 0.2258], ["O", 0.6806, 0.5982, 0.4663], ["O", 0.6173, 0.0685, 0.8703], ["O", 0.5809, 0.6819, 0.7658], ["O", 0.4159, 0.5418, 0.4085], ["O", 0.7317, 0.5215, 0.57], ["Ta", 0.2617, 0.5547, 0.3878], ["O", 0.2183, 0.8554, 0.2675], ["O", 0.5725, 0.9772, 0.5164], ["B", 0.7488, 0.4513, 0.6082], ["O", 0.1065, 0.9934, 0.4254], ["O", 0.2644, 0.1501, 0.8096], ["H", 0.594, 0.5117, 0.2332], ["H", 0.8678, 0.6214, 0.2225], ["H", 0.3093, 0.4666, 0.2108], ["H", 0.3418, 0.1321, 0.201], ["H", 0.118, 0.1871, 0.9195], ["H", 0.543, 0.8324, 0.8694], ["H", 0.9124, 0.2118, 0.843], ["H", 0.893, 0.6595, 0.888]]}, "structure_after_r2scan": {"lattice_angstrom": [[10.97, 0.0, 0.0], [-5.485, 9.5, 0.0], [0.0, 0.0, 26.775]], "sites_fractional": [["W", 0.1585, 0.6491, 0.0448], ["S", 0.8251, 0.316, 0.9859], ["S", 0.8244, 0.3159, 0.1033], ["W", 0.3249, 0.9823, 0.0447], ["S", 0.9921, 0.6492, 0.9863], ["S", 0.9913, 0.6485, 0.1032], ["W", 0.1585, 0.1489, 0.0451], ["S", 0.8247, 0.8152, 0.986], ["S", 0.8246, 0.8152, 0.1033], ["W", 0.3246, 0.4822, 0.0453], ["S", 0.9907, 0.1492, 0.987], ["S", 0.9909, 0.1487, 0.1034], ["W", 0.4917, 0.8163, 0.0445], ["S", 0.1586, 0.4823, 0.9863], ["S", 0.1579, 0.4826, 0.1038], ["W", 0.4915, 0.3156, 0.0451], ["S", 0.1581, 0.9822, 0.9863], ["S", 0.1584, 0.9818, 0.1035], ["W", 0.6581, 0.6486, 0.0446], ["S", 0.3257, 0.3167, 0.9868], ["S", 0.3247, 0.315, 0.1039], ["W", 0.8239, 0.9814, 0.0448], ["S", 0.4906, 0.648, 0.9863], ["S", 0.4921, 0.6504, 0.1029], ["W", 0.6585, 0.1489, 0.0445], ["S", 0.3247, 0.8156, 0.9859], ["S", 0.3251, 0.8162, 0.1033], ["W", 0.8245, 0.4822, 0.0445], ["S", 0.4916, 0.1493, 0.986], ["S", 0.4919, 0.1485, 0.1033], ["W", 0.9916, 0.8156, 0.0448], ["S", 0.6569, 0.4814, 0.9862], ["S", 0.6584, 0.4825, 0.1034], ["W", 0.9914, 0.3165, 0.045], ["S", 0.6583, 0.9821, 0.9858], ["S", 0.6579, 0.9823, 0.1034], ["B", 0.725, 0.7453, 0.7751], ["O", 0.1536, 0.4958, 0.5921], ["O", 0.631, 0.2967, 0.8534], ["O", 0.0845, 0.9037, 0.7328], ["O", 0.8273, 0.5595, 0.8815], ["B", 0.7118, 0.1349, 0.407], ["O", 0.1693, 0.1714, 0.8909], ["O", 0.2199, 0.8595, 0.4191], ["O", 0.1411, 0.0422, 0.5677], ["O", 0.0058, 0.282, 0.8527], ["Ta", 0.5422, 0.6423, 0.6855], ["B", 0.5496, 0.438, 0.3276], ["O", 0.0292, 0.6379, 0.5371], ["B", 0.4917, 0.6138, 0.568], ["O", 0.5159, 0.4874, 0.844], ["B", 0.7112, 0.1346, 0.7008], ["O", 0.6471, 0.3718, 0.639], ["O", 0.4755, 0.3686, 0.2924], ["B", 0.45, 0.6448, 0.2167], ["Ta", 0.3267, 0.7819, 0.2781], ["O", 0.1967, 0.1617, 0.7111], ["O", 0.5329, 0.7352, 0.8671], ["Ta", 0.6925, 0.8999, 0.5129], ["O", 0.5945, 0.834, 0.6787], ["O", 0.3288, 0.0948, 0.2304], ["B", 0.7184, 0.3125, 0.4575], ["O", 0.7197, 0.6401, 0.6865], ["O", 0.7554, 0.0499, 0.3865], ["O", 0.3569, 0.517, 0.5554], ["O", 0.9641, 0.682, 0.4529], ["O", 0.4634, 0.4149, 0.6985], ["Ta", 0.2585, 0.3624, 0.6997], ["O", 0.8119, 0.963, 0.5725], ["O", 0.2775, 0.4007, 0.7745], ["O", 0.8311, 0.8246, 0.2296], ["O", 0.3213, 0.7594, 0.5095], ["O", 0.3499, 0.7131, 0.797], ["O", 0.3635, 0.7035, 0.2223], ["B", 0.2305, 0.9877, 0.4175], ["Ta", 0.1485, 0.728, 0.4734], ["O", 0.4344, 0.1558, 0.7172], ["O", 0.9336, 0.6248, 0.7204], ["Ta", 0.4137, 0.5919, 0.8224], ["O", 0.9725, 0.7732, 0.6281], ["O", 0.964, 0.7041, 0.2259], ["Ta", 0.0836, 0.6133, 0.6076], ["B", 0.6995, 0.7085, 0.2282], ["Ta", 0.2641, 0.0504, 0.7547], ["O", 0.0538, 0.2815, 0.7014], ["O", 0.5898, 0.7433, 0.3437], ["B", 0.2082, 0.9752, 0.2412], ["Ta", 0.3965, 0.9057, 0.5562], ["Ta", 0.9678, 0.0928, 0.7218], ["O", 0.2706, 0.4617, 0.8629], ["O", 0.8573, 0.9926, 0.4733], ["O", 0.2411, 0.801, 0.5997], ["O", 0.5638, 0.0776, 0.3999], ["O", 0.8894, 0.4802, 0.6191], ["B", 0.0752, 0.249, 0.3774], ["O", 0.822, 0.819, 0.3927], ["Ta", 0.9534, 0.0156, 0.4103], ["Ta", 0.5928, 0.333, 0.706], ["O", 0.3599, 0.1074, 0.4127], ["B", 0.0663, 0.6408, 0.7219], ["O", 0.2086, 0.9149, 0.5113], ["Ta", 0.9124, 0.7758, 0.6969], ["Ta", 0.8328, 0.6039, 0.5074], ["O", 0.7947, 0.0882, 0.7215], ["O", 0.25, 0.3642, 0.6267], ["O", 0.3954, 0.5053, 0.2084], ["O", 0.823, 0.8553, 0.7455], ["Ta", 0.6379, 0.6633, 0.4086], ["O", 0.6705, 0.4382, 0.7646], ["O", 0.4916, 0.9116, 0.3083], ["O", 0.1511, 0.572, 0.4393], ["B", 0.2546, 0.4548, 0.5918], ["O", 0.9416, 0.9667, 0.6617], ["O", 0.7879, 0.416, 0.4896], ["Ta", 0.9557, 0.9179, 0.5891], ["B", 0.5777, 0.9244, 0.6484], ["O", 0.5091, 0.8774, 0.604], ["O", 0.5367, 0.6181, 0.6158], ["O", 0.5897, 0.7339, 0.223], ["O", 0.3852, 0.773, 0.3971], ["O", 0.124, 0.6348, 0.6778], ["B", 0.9553, 0.8231, 0.2296], ["B", 0.2691, 0.7671, 0.7798], ["O", 0.0187, 0.1263, 0.3489], ["O", 0.577, 0.2626, 0.4484], ["O", 0.3479, 0.568, 0.6968], ["O", 0.58, 0.7115, 0.5343], ["O", 0.6297, 0.5134, 0.3639], ["O", 0.019, 0.1204, 0.7882], ["O", 0.1556, 0.3832, 0.3602], ["O", 0.1344, 0.6689, 0.7661], ["B", 0.2416, 0.0156, 0.5469], ["Ta", 0.6818, 0.4931, 0.8322], ["Ta", 0.164, 0.2679, 0.8331], ["O", 0.7718, 0.6894, 0.81], ["B", 0.6515, 0.1913, 0.8574], ["B", 0.4959, 0.1466, 0.4205], ["O", 0.6852, 0.578, 0.232], ["O", 0.7125, 0.2512, 0.7173], ["O", 0.0426, 0.2197, 0.4269], ["O", 0.7877, 0.2538, 0.4326], ["Ta", 0.5635, 0.8777, 0.3723], ["O", 0.6106, 0.8117, 0.44], ["O", 0.3782, 0.0732, 0.5639], ["O", 0.8878, 0.7914, 0.536], ["O", 0.6231, 0.0605, 0.6617], ["O", 0.3111, 0.9081, 0.7777], ["O", 0.2413, 0.6356, 0.3224], ["O", 0.0769, 0.9522, 0.232], ["O", 0.686, 0.6012, 0.4664], ["O", 0.6721, 0.0908, 0.8609], ["O", 0.5799, 0.6787, 0.764], ["O", 0.4207, 0.5504, 0.41], ["O", 0.7393, 0.5264, 0.5702], ["Ta", 0.267, 0.5654, 0.3893], ["O", 0.2252, 0.8701, 0.2641], ["O", 0.5869, 0.9882, 0.5154], ["B", 0.7582, 0.46, 0.6093], ["O", 0.1133, 0.0001, 0.421], ["O", 0.2677, 0.1553, 0.8073], ["H", 0.5917, 0.4974, 0.2375], ["H", 0.8705, 0.6218, 0.2258], ["H", 0.2942, 0.4508, 0.2082], ["H", 0.3187, 0.174, 0.2205], ["H", 0.1089, 0.1685, 0.9179], ["H", 0.5584, 0.8335, 0.8665], ["H", 0.9095, 0.2075, 0.8481], ["H", 0.8958, 0.6579, 0.8849]]}, "definitions": "The barrier for holes is the channel's valence edge less the insulator's, and that for electrons is the insulator's conduction edge less the channel's. By our own rule, the glass's valence edge passes over one filled level for every 20 anions, which in oxides usually puts it 0.2 to 0.7 eV under the highest, and with nitrogen can put it further. Its conduction edge passes over up to as many empty levels that are spread over fewer than ten atoms.", "run_times": ["r²SCAN and HSE06 on the channel in our DFT code, 2 runs (3 to 12 atoms): 22 to 28 s each on 16 vCPUs (AMD EPYC, Intel Xeon).", "melt, quench and vibrations of the glass with PET-MAD, 6 runs (108 atoms): 2,777 to 2,928 s each on 4 vCPUs (AMD EPYC).", "r²SCAN relaxation of the glass in our DFT code, 6 runs (108 atoms): 196 to 463 s each on 16 vCPUs (AMD EPYC).", "levels of the glass in our DFT code, once with HSE06 and twice with dielectric-dependent PBE0, 6 runs (108 atoms): 207 to 938 s each on 16 vCPUs (AMD EPYC).", "melt and quench of the film with PET-MAD, 16 runs (132 atoms): 1,993 to 2,353 s each on 4 vCPUs (AMD EPYC).", "relaxation of the sheet on the film with PET-MAD and D3, 16 runs (168 atoms): 502 to 789 s each on 4 vCPUs (AMD EPYC).", "r²SCAN+rVV10 relaxation of the stack in our DFT code, 16 runs (168 atoms): 70 to 147 s each on 16 vCPUs (AMD EPYC, Intel Xeon)."]}